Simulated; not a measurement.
{"formula": "LiAg2LaCl6", "space_group": "R3", "property": "spin–orbit splittings at the band edges", "method": {"name": "r²SCAN with spin–orbit coupling", "program": "dft", "known_error": "In our tests on 11 semiconductors with no atom heavier than tellurium, r²SCAN's split-off energies were typically 5% under the measured ones (in Carrier and Wei, arXiv:cond-mat/0403409), while its gaps are usually too narrow, and its spin splittings have had only one test against measurement (Sakano et al., arXiv:1205.3005)."}, "notes": ["The bands, and so the gap, were made self-consistent with spin–orbit coupling, with no atom moved.", "The remaining notes are on the crystal's structure and ground state.", "r²SCAN+rVV10 puts Cu's and Ag's filled d levels too high, so such a compound's gap is typically 1 to 2 eV too narrow, and can close."], "caution": "The crystal's structure or ground state is in some doubt; see the notes after the results.", "structure": {"cell": {"a": 6.76, "c": 18.52}, "sites": [["Li", "3a", 0, 0, 0], ["Ag", "3a", 0, 0, 0.2011], ["Ag", "3a", 0, 0, 0.6947], ["La", "3a", 0, 0, 0.5], ["Cl", "9b", 0.0016, 0.3003, 0.0889], ["Cl", "9b", 0.0227, 0.6873, 0.5952]], "relaxed_in": "r²SCAN+rVV10", "starting_structure": "a calculated one from the Alexandria database"}, "values": {"r²SCAN_gap_without_the_coupling_eV": 3.38, "r²SCAN_gap_with_the_coupling_eV": 3.33, "valence_top_at": "Γ", "conduction_bottom_at": "Γ", "valence_spin_splitting_meV": 10, "valence_spin_splitting_coefficient_α_eV_Å": 0.12, "conduction_spin_splitting_meV": 0, "conduction_spin_splitting_coefficient_α_eV_Å": "under 0.05"}, "ground_state": {"method": "r²SCAN+rVV10", "program": "dft", "energy_above_hull_meV_per_atom": 75, "magnetic_order": "none"}, "notes_on_the_results": {"notes": ["Without the coupling, neither edge is a threefold level that lies clear of the other bands, so no split-off energy is given.", "Spins at the valence edge: the band's two branches lie 10 meV apart. The edge lies 0.042 Å⁻¹ from Γ, where time reversal makes them meet, and under 1 meV higher than the band there. Near Γ they part by 2αk, with a linear coefficient α of 0.12 eV Å along [0 0 1] and 0.06 across it. The spins keep mostly to one axis, along [0 0 1]. Their component along it makes up 100% of their squared length, with each direction of k weighted by its splitting squared. But the spin–orbit field that splits the branches keeps less to one axis than the spins do, since they follow it more fully along some axes than along others. The field's share, which is the largest α² over the sum of α² along α's three principal axes, is 69%, and counts as the overall share. Rashba's pattern makes up 0% of the spins' squared length, with the same weights.", "Spins at the conduction edge: the band's two branches lie within 1 meV of each other. Near Γ they have no splitting that is linear in k, or one with a coefficient under 0.05 eV Å. The fit gives about 0.049, which is too small to be resolved here.", "The remaining notes are on the crystal's structure and ground state.", "The crystal's relaxation moved far from the starting structure."]}, "run_times": {"this_property": ["r²SCAN single point, 2 runs (10 atoms): 9 s (50 k-points) and 28 s (196 k-points) on 4 vCPUs (Intel Xeon).", "r²SCAN single point with band energies, 2 runs (10 atoms, 50 k-points): 15 s (bands at 10 k-points) and 29 s (bands at 40 k-points) on 4 vCPUs (Intel Xeon).", "r²SCAN+SOC single point with band energies (10 atoms, 50 k-points, with a search for the band edges over many further k-points): 21 s on 16 vCPUs (Intel Xeon).", "Together these used 11 vCPU-minutes."]}}